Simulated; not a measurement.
{"formula": "HfZr2InC", "space_group": "P4/mmm", "property": "orbital make-up of the electronic states", "method": {"name": "r²SCAN, with Löwdin's projections of the states", "program": "our DFT code", "known_error": "In our tests on 61 crystals, our DFT code and VASP agreed within 0.05 eV on a centre and 1 point on a share nine times in ten, but another choice of orbitals often changes a share by 10 to 60% of itself, and typically moves a centre by 0.1 eV, or by 0.3 for an early metal's d and 0.7 for a metal's p."}, "notes": ["Our DFT code projects the states on free atoms' orbitals, made orthogonal by Löwdin's method, and our own script averages over energy, so counts and shares are approximate.", "A shell's centre is the mean energy of the middle 80% of its filled states, over all its element's atoms, and its marks are the means around their 10% and 90% points. Its count includes its share of the bonds, so a formally empty shell has one too.", "Energies are from the Fermi level, and states are counted down to −17 eV. A shell may have gaps between its marks, so its centre is a mean and needn't be a level. Weight in a distant band can pull a mark far out, and the centre too.", "Densities of states are of both spins, and are converged to about 5%, except beside narrow peaks and in dips. Those at the Fermi level are averaged over about 0.1 eV, so beside a steep edge they take in its tail.", "The rest of the states lies in shells that aren't named, such as most elements' outer s, or in no orbital, as between the atoms. Most metals' empty p shells aren't projected on, so their neighbours' counts and shares take in part of that weight.", "These states are calculated without spin–orbit coupling, which would split Hf 5d and In 5p."], "structure": {"cell": {"a": 4.573, "c": 4.49}, "sites": [["Hf", "1a", 0, 0, 0], ["Zr", "2e", 0, 0.5, 0.5], ["In", "1c", 0.5, 0.5, 0], ["C", "1b", 0, 0, 0.5]], "relaxed_in": "r²SCAN", "starting_structure": "a calculated one from the Alexandria database"}, "values": {"filled_shells": {"Hf 5d": {"electrons_per_atom": 2.9, "centre_eV": -2.63, "lower_mark_eV": null, "upper_mark_eV": -0.4}, "Zr 4d": {"electrons_per_atom": 3.0, "centre_eV": -2.49, "lower_mark_eV": -6.6, "upper_mark_eV": -0.4}, "In 5s": {"electrons_per_atom": 1.1, "centre_eV": -6.65, "lower_mark_eV": -7.4, "upper_mark_eV": -4.9}, "In 5p": {"electrons_per_atom": 2.5, "centre_eV": -2.61, "lower_mark_eV": -4.7, "upper_mark_eV": -1.9}, "C 2p": {"electrons_per_atom": 3.3, "centre_eV": -3.75, "lower_mark_eV": -5.3, "upper_mark_eV": -2.3}}, "states_at_the_fermi_level_per_eV_per_atom": 0.46, "mean_states_per_eV_per_atom_in_ranges_from_the_fermi_level": {"−1.5 to 0 eV": 0.38, "−0.3 to 0 eV": 0.47, "0 to 0.3 eV": 0.51, "0 to 1.5 eV": 0.85}, "shares_at_the_fermi_level_percent": {"Zr 4d": 64, "Hf 5d": 28, "C 2p": 2, "In 5p": 1, "the rest": 4}, "states_at_the_fermi_level_per_eV_per_atom_of_its_element": {"Hf 5d": 0.65, "Zr 4d": 0.75, "In 5s": 0.001, "In 5p": 0.032, "C 2p": 0.044}}, "ground_state": {"method": "r²SCAN", "program": "our DFT code", "energy_above_hull_meV_per_atom": 69, "magnetic_order": "none"}, "notes_on_the_results": {"notes": ["Part of Hf 5d lies far down, among the s bands, which pull its lower mark down to −7.1 eV, so that isn't given as a value.", "Within 1.5 eV of the Fermi level the density of states, per eV and atom and averaged over about 0.1 eV, is highest (1.87) at +0.75 eV. It stays above half of that from +0.53 to +0.97 eV. Within 1.5 eV of the Fermi level it is lowest (0.19) at the lower end of that range."]}, "run_times": {"this_property": ["Our DFT code, r²SCAN single point with density of states (5 atoms, 8×8×8 k-mesh, 2,940-point k-mesh for the density of states): 24 s on 4 vCPUs (AMD EPYC)."]}}